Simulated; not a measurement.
{"formula": "Ra2OsO6", "space_group": "Fm-3m", "property": "refractive index and optical absorption", "method": {"name": "r²SCAN by independent particles, moved to HSE06's gap, without excitons, local fields, phonons or spin–orbit coupling", "program": "dft", "known_error": "In our tests on 54 crystals with direct gaps over 1.2 eV, it missed the refractive index measured below the gap by 3% on average, while Abbe numbers were about a quarter too high, and absorption near the edge was often only half the measured."}, "notes": ["If p, d or f levels of Os form a band edge, spin–orbit coupling mixes them, which can brighten a weak or forbidden transition, though not one that parity forbids.", "The onsets share the error of HSE06's gap. In our tests on 13 compounds of Ru, Rh or Os without moments, to which it gave under 2.3 eV, HSE06's gap was always wider than the measured one, by 0.35 eV on average.", "The remaining notes are on the crystal's structure and ground state.", "Nearly all the compounds of Ra from which the hull is built are copies of like elements' compounds, so a missing competing phase is likelier than usual.", "The gap in r²SCAN is typically 20 to 30% too narrow, by our tests."], "caution": "Some of these results are doubtful; see the notes after them.", "structure": {"cell": {"a": 8.4}, "sites": [["Ra", "8c", 0.25, 0.25, 0.25], ["Os", "4a", 0, 0, 0], ["O", "24e", 0.2202, 0, 0]], "relaxed_in": "r²SCAN", "starting_structure": "a guess, made by putting other elements into another crystal's structure, with its cell estimated from like compounds, by learned potentials and a fit to DFT's volumes"}, "values": {"refractive_index_at_long_wavelengths": 2.36, "electronic_permittivity": 5.59, "refractive_index_at_589_nm": 2.63, "abbe_number": null, "onset_of_direct_absorption_at_1_per_μm_eV": 2.61, "onset_above_band_gap_eV": 0.29, "onset_of_direct_absorption_at_10_per_μm_eV": 2.8, "direct_absorption_at_589_nm_per_μm": 0, "efficiency_of_an_ideal_solar_cell_0.5_μm_thick_by_direct_absorption_percent": 10.5}, "ground_state": {"method": "r²SCAN", "program": "dft", "energy_above_hull_meV_per_atom": 0, "magnetic_order": "none"}, "notes_on_the_results": {"notes": ["Every transition is moved up by 0.86 eV, which makes the least direct gap 2.34 eV, as in HSE06. That is also its band gap, to within 0.02 eV.", "The transition across r²SCAN's least direct gap, at X, is forbidden or nearly so: its Kane energy 2|p|²/m is under 0.01 eV. The first transition at that point whose mean Kane energy is 1 eV or more lies 1.79 eV higher.", "Up to 9 eV, the mean ε₂, smoothed by 0.1 eV, has peaks of 6.9 at 3.2 eV, 13 at 4.2 eV and 4.0 at 4.9 eV.", "The index rises by 0.3627 from 656 to 486 nm, for an Abbe number of 4.5, which doesn't count, since the crystal absorbs at or near those wavelengths.", "Sunlight (AM1.5G) offers 8.6 mA/cm² above the band gap of 2.32 eV, of which a film 500 nm thick on a mirror, with no reflection at its front, absorbs 5.7. With only the radiative loss of a perfect absorber with that gap, a film's efficiency would be 10.5%."]}, "run_times": {"this_property": ["HSE06 single point with band energies (9 atoms, 5×5×5 k-mesh, bands at 3 k-points): 26 s on 16 vCPUs (Intel Xeon).", "r²SCAN single point with independent-particle optics, 2 runs (9 atoms, 5×5×5 k-mesh): 14 s (1 k-point for the optics, 28 empty bands) and 56 s (46 empty bands, k·p interpolation between the k-points) on 4 vCPUs (Intel Xeon).", "Together these used 12 vCPU-minutes."]}}